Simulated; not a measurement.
{"formula": "NbGa3", "space_group": "I4/mmm", "property": "phonon-limited electrical resistivity", "method": {"name": "Harmonic phonons and their coupling to the electrons by linear response in r²SCAN, without spin–orbit coupling, and then the Boltzmann equation, whose result our own script scales to the converged plasma energy", "program": "dft", "known_error": "In our tests it gave 0.35 to 1.6 times the measured resistivities of 37 compounds, and typically 0.85 times."}, "notes": ["The mesh of phonons stands for a supercell 11 Å wide. The electrons' smearing of 0.4 eV, with which the phonons were calculated, can hide a weak charge-density wave. For the sums over the Fermi surface, the phonons and their coupling were interpolated onto a much denser mesh.", "The resistivity that is given without an axis is the inverse of the conductivity's mean over directions, the mean free path is a mean too, and the plasma energy a root mean square.", "In our tests on 20 superconductors, λ in r²SCAN was typically 1.5 times the value inferred from experiment."], "caution": "Some of these results are doubtful; see the notes after them.", "structure": {"cell": {"a": 3.791, "c": 8.721}, "sites": [["Nb", "2a", 0, 0, 0], ["Ga", "2b", 0, 0, 0.5], ["Ga", "4d", 0, 0.5, 0.25]], "relaxed_in": "r²SCAN", "starting_structure": "a measured one from the Crystallography Open Database"}, "values": {"resistivity_300K_microohm_cm": 25, "resistivity_by_axis_300K_microohm_cm": {"a": 25, "c": 26}, "resistivity_rise_300K_percent_per_K": 0.38, "resistivity_77K_microohm_cm": 3.1, "resistivity_of_8nm_wire_along_best_of_three_axes_300K_microohm_cm": 65, "current_weighted_mean_free_path_300K_nm": 28, "drude_lifetime_300K_fs": 43, "electronic_thermal_conductivity_by_wiedemann_franz_300K_W_per_m_K": 29, "plasma_energy_eV": 2.1, "plasma_energy_by_axis_eV": {"a": 2.1, "c": 2.2}, "root_mean_square_fermi_speed_1e6_m_per_s": 0.41, "states_of_both_spins_at_fermi_level_per_eV_per_atom": 0.16, "electron_phonon_coupling_lambda": 0.11, "transport_electron_phonon_coupling": 0.11, "phonon_energy_below_which_half_of_the_transport_coupling_lies_meV": 24, "phonon_energy_below_which_half_of_the_resistivity_at_77K_lies_meV": 18}, "ground_state": {"method": "r²SCAN", "program": "dft", "energy_above_hull_meV_per_atom": 0, "magnetic_order": "none"}, "notes_on_the_results": {"notes": ["The density of states is averaged over much less than 0.1 eV, and a mean over that range differs from it.", "In μΩ cm, the resistivity is 1207 times the transport coupling, λ_tr, over the square of the plasma energy in eV, times 0.93 for how fully 300 K excites the phonons, and times 0.92 for the rest: the current favours the states that scatter least, and the bands change within kT of the Fermi level. The rise with temperature and the value at 77 K are by Ziman's formula, which at 77 K lay 10 to 80% above the full Boltzmann equation in our tests.", "The wire is a square one along c, the best of three directions at right angles, whose walls scatter every electron diffusely. Wires in other directions may differ: in our two tests on cubic metals, they gave up to 7% more in NiAl, and about twice as much in ReO₃.", "The mean free path isn't scaled to the converged plasma energy, and its convergence with the mesh for the Fermi surface wasn't checked. With an eighth of the points on the mesh for the Fermi surface, the resistivity comes out 5% higher, and changes by up to 8% along single directions, and the wire's differs by under 1%. That is usually mostly the coarser mesh's own error, and no error bar. The full mesh's density of states is within 3% of the converged one. The phonons' own mesh wasn't refined. The phonons were calculated directly at none of the wavevectors that would double the primitive cell, so an instability there could be missed."]}, "run_times": {"this_property": ["r²SCAN single point (4 atoms, 147 k-points): 3 s on 4 vCPUs (AMD EPYC 9R45).", "r²SCAN relaxation, 2 runs (4 atoms): 8 s (3,888 k-points, 2 steps) and 16 s (600 k-points, 3 steps) on 4 vCPUs (AMD EPYC).", "r²SCAN DFPT electron–phonon coupling with its ground state, Boltzmann resistivity and Eliashberg equations (4 atoms, 9×9×9 k-mesh, 3×3×3 q-mesh, 22×22×22 fine k- and q-mesh): 12 min on 16 vCPUs (AMD EPYC).", "Together these used 3.2 vCPU-hours."]}}